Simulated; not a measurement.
{"formula": "Zn2Ga2O5", "space_group": "R3m", "property": "second-order optical susceptibility", "method": {"name": "r²SCAN perturbation theory to third order, for the electrons at low frequency with the ions held", "program": "The DFT code, with our own scripts for the figures over directions", "known_error": "In our tests on 17 crystals with gaps over 1.5 eV in r²SCAN, a main entry was typically 15% from the one measured with infrared light and at worst 3 times it, in NaNO₂, and small entries were far rougher."}, "notes": ["The response has local fields but no excitons, and keeps r²SCAN's own gap, which is about 1.7 eV on its k-mesh, though a mesh can miss the band edges.", "d is half of χ⁽²⁾, in Voigt's notation with x along a and z along c. Symmetry, and Kleinman's at low frequency, gives the entries that aren't listed, and all change sign in the inverted crystal.", "A powder's d is Kurtz and Perry's root mean square over orientations, which ignores phase matching. The largest d is a size, without its sign.", "Miller's ratio is the powder's d over the cube of the mean linear susceptibility.", "A direction in square brackets is a lattice vector's.", "r²SCAN can make the gap of an oxide of Zn far too narrow and the electrons' response too large, as in our tests it made ZnO's d₃₃ three times what Zu et al. (arXiv:2304.14532) measured.", "The remaining notes are on the crystal's structure and ground state.", "The gap of an oxide of Zn, Cd, In or tetravalent Sn in r²SCAN is often half the real one."], "structure": {"cell": {"a": 3.176, "c": 33.635}, "sites": [["Zn", "3a", 0, 0, 0], ["Zn", "3a", 0, 0, 0.1598], ["Ga", "3a", 0, 0, 0.4133], ["Ga", "3a", 0, 0, 0.5798], ["O", "3a", 0, 0, 0.08], ["O", "3a", 0, 0, 0.2183], ["O", "3a", 0, 0, 0.3538], ["O", "3a", 0, 0, 0.4728], ["O", "3a", 0, 0, 0.9415]], "relaxed_in": "r²SCAN", "starting_structure": "a calculated one from the Alexandria database"}, "values": {"powder_d_pm_per_V": 0.96, "largest_d_with_pump_and_harmonic_polarised_alike_pm_per_V": 1.37, "light_polarised_for_that_d": "along [1 −1 0]", "d_pm_per_V": {"d22": -1.37, "d33": -0.37, "d31": -0.01}, "refractive_indices_for_light_polarised": {"across c": 2.016, "along c": 2.008}, "miller_ratio_pm_per_V": 0.034}, "ground_state": {"method": "r²SCAN", "program": "dft", "energy_above_hull_meV_per_atom": 89, "magnetic_order": "none"}, "run_times": {"this_property": ["r²SCAN DFPT Raman tensors and χ⁽²⁾ with their ground state (9 atoms, 98 k-points, 784-point k-mesh for the density and further k-points of its own for the field's response): 1.7 min on 16 vCPUs (AMD EPYC)."]}}